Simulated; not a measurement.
{"formula": "Yb2HfH8", "space_group": "Imm2", "property": "orbital make-up of the electronic states", "method": {"name": "r²SCAN, with Löwdin's projections of the states", "program": "our DFT code", "known_error": "In our tests on 61 crystals, our DFT code and VASP agreed within 0.05 eV on a centre and 1 point on a share nine times in ten, but another choice of orbitals often changes a share by 10 to 60% of itself, and typically moves a centre by 0.1 eV, or by 0.3 for an early metal's d and 0.7 for a metal's p."}, "notes": ["Our DFT code projects the states on free atoms' orbitals, made orthogonal by Löwdin's method, and our own script averages over energy, so counts and shares are approximate.", "A shell's centre is the mean energy of the middle 80% of its filled states, over all its element's atoms, and its marks are the means around their 10% and 90% points. Its count includes its share of the bonds, so a formally empty shell has one too.", "Energies are from the valence-band top, and states are counted down to −12 eV, or −17 for Yb 5d and Hf 5d. A shell may have gaps between its marks, so its centre is a mean and needn't be a level. Weight in a distant band can pull a mark far out, and the centre too.", "The shares of the highest filled and the lowest empty state are means over any states that are degenerate with them. Those within 0.3 eV can differ, since a flatter band nearby can outweigh that state.", "The rest of the states lies in shells that aren't named, such as most elements' outer s, or in no orbital, as between the atoms. Most metals' empty p shells aren't projected on, so their neighbours' counts and shares take in part of that weight.", "The d shell of Yb is wide enough to take in part of the neighbours' states, so its weight in the filled states can be too high.", "The remaining notes are on the crystal's structure and ground state.", "r²SCAN binds trivalent Yb too weakly, by about 0.6 eV for each Yb atom beyond its usual error, and divalent YbCl₂ by 0.4, in our tests against measurement.", "r²SCAN puts ytterbium's filled 4f states too high, so the real gap may be much wider than r²SCAN's.", "With spin–orbit coupling a gap in r²SCAN is usually too narrow, so it needn't be nearer the real one than the gap without."], "structure": {"cell": {"a": 5.056, "b": 10.359, "c": 3.709}, "sites": [["Yb", "4d", 0, 0.325, 0], ["Hf", "2a", 0, 0, 0.1149], ["H", "4c", 0.2545, 0, 0.4999], ["H", "4d", 0, 0.1622, 0.4339], ["H", "8e", 0.241, 0.3603, 0.4937]], "relaxed_in": "r²SCAN", "starting_structure": "a guess, made by putting other elements into another crystal's structure, and relaxing or resizing it with learned potentials"}, "values": {"filled_shells": {"Yb 5d": {"electrons_per_atom": 1.8, "centre_eV": -5.33, "lower_mark_eV": -7.7, "upper_mark_eV": -2.6}, "Yb 4f": {"electrons_per_atom": 13.8, "centre_eV": -0.28, "lower_mark_eV": -0.4, "upper_mark_eV": -0.2}, "Hf 5d": {"electrons_per_atom": 2.9, "centre_eV": -4.68, "lower_mark_eV": -6.4, "upper_mark_eV": -1.4}, "H 1s": {"electrons_per_atom": 1.1, "centre_eV": -5.44, "lower_mark_eV": -8.0, "upper_mark_eV": -3.5}}, "shares_within_0.3_eV_of_the_valence_band_top_percent": {"Yb 4f": 98, "Hf 5d": 1, "Yb 5d": 1}, "shares_within_0.3_eV_of_the_conduction_band_bottom_percent": {"Hf 5d": 34, "Yb 4f": 30, "Yb 5d": 25, "H 1s": 7, "the rest": 3}, "shares_of_the_highest_filled_state_percent": {"Yb 4f": 80, "Hf 5d": 13, "H 1s": 5, "Yb 5d": 2}, "shares_of_the_lowest_empty_state_percent": {"Yb 4f": 47, "Hf 5d": 24, "Yb 5d": 19, "H 1s": 8, "the rest": 3}}, "ground_state": {"method": "r²SCAN", "program": "our DFT code", "energy_above_hull_meV_per_atom": 0, "magnetic_order": "none"}, "notes_on_the_results": {"notes": ["These states are calculated without spin–orbit coupling, which would split Hf 5d and Yb 4f, and could mix or swap the make-up of the band edges.", "The remaining notes are on the crystal's structure and ground state.", "Spin–orbit coupling takes the ground state's density of states at the Fermi level from 0.00 to 0.54 per eV per atom."]}, "run_times": {"this_property": ["Our DFT code, r²SCAN single point with density of states (11 atoms, 9×9×9 k-mesh, 16×16×16 k-mesh for the density of states): 56 s on 16 vCPUs (Intel Xeon)."]}}